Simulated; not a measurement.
{"formula": "Ca11Fe2N10", "space_group": "Cm", "property": "orbital make-up of the electronic states", "method": {"name": "r²SCAN, with Löwdin's projections of the states", "program": "our DFT code", "known_error": "In our tests on 61 crystals, our DFT code and VASP agreed within 0.05 eV on a centre and 1 point on a share nine times in ten, but another choice of orbitals often changes a share by 10 to 60% of itself, and typically moves a centre by 0.1 eV, or by 0.3 for an early metal's d and 0.7 for a metal's p."}, "notes": ["Our DFT code projects the states on free atoms' orbitals, made orthogonal by Löwdin's method, and our own script averages over energy, so counts and shares are approximate.", "A shell's centre is the mean energy of the middle 80% of its filled states, over all its element's atoms, and its marks are the means around their 10% and 90% points. Its count includes its share of the bonds, so a formally empty shell has one too.", "What a shell has below the lowest energy that is counted, as in the 2s bands of N, O and F, is left out, so its count can be short.", "Energies are from the valence-band top, and states are counted down to −12 eV. A shell may have gaps between its marks, so its centre is a mean and needn't be a level. Weight in a distant band can pull a mark far out, and the centre too.", "The shares of the highest filled and the lowest empty state are means over any states that are degenerate with them. Those within 0.3 eV can differ, since a flatter band nearby can outweigh that state.", "The rest of the states lies in shells that aren't named, such as most elements' outer s, or in no orbital, as between the atoms. Most metals' empty p shells aren't projected on, so their neighbours' counts and shares take in part of that weight.", "The empty d shell of Ca is projected on for the shares, and not for the counts.", "The d shell of Ca is wide enough to take in part of the neighbours' states, so its weight in the filled states can be too high.", "The remaining notes are on the crystal's structure and ground state.", "r²SCAN can choose the wrong magnetic order, or give one to a crystal that really has none."], "caution": "The crystal's structure or ground state is in some doubt; see the notes after the results.", "structure": {"cell": {"a": 6.299, "b": 10.379, "c": 12.312, "beta": 94.23}, "sites": [["Ca", "2a", 0, 0, 0], ["Ca", "2a", -0.201, 0, 0.6349], ["Ca", "2a", 0.2263, 0, 0.256], ["Ca", "4b", 0.2058, 0.2082, 0.5021], ["Ca", "4b", 0.3261, 0.3067, 0.2484], ["Ca", "4b", 0.4046, 0.1952, 1.0167], ["Ca", "4b", 0.2531, 0.1994, 0.7562], ["Fe", "2a", 0.6388, 0, 0.3856], ["Fe", "2a", 0.5814, 0, 0.8781], ["N", "2a", 0.3119, 0, 0.8886], ["N", "2a", 0.9039, 0, 0.3644], ["N", "4b", 0.1147, 0.1661, 0.1318], ["N", "4b", -0.0391, 0.1978, 0.6321], ["N", "4b", 0.2128, 0.3578, 0.9023], ["N", "4b", 0.5015, 0.1433, 0.3692]], "relaxed_in": "r²SCAN", "starting_structure": "a calculated one from the Materials Project"}, "values": {"filled_shells": {"Fe 3d": {"electrons_per_atom": 6.2, "centre_eV": -3.47, "lower_mark_eV": -5.2, "upper_mark_eV": -0.9}, "N 2p": {"electrons_per_atom": 4.6, "centre_eV": -2.15, "lower_mark_eV": -4.4, "upper_mark_eV": -0.7}}, "shares_within_0.3_eV_of_the_valence_band_top_percent": {"N 2p": 77, "Ca 3d": 17, "Fe 3d": 3, "the rest": 3}, "shares_within_0.3_eV_of_the_conduction_band_bottom_percent": {"N 2p": 38, "Fe 3d": 33, "Ca 3d": 19, "the rest": 11}, "shares_of_the_highest_filled_state_percent": {"N 2p": 79, "Ca 3d": 16, "Fe 3d": 3, "the rest": 2}, "shares_of_the_lowest_empty_state_percent": {"N 2p": 37, "Fe 3d": 34, "Ca 3d": 19, "the rest": 10}}, "ground_state": {"method": "r²SCAN", "program": "our DFT code", "energy_above_hull_meV_per_atom": 38, "magnetic_order": "ferrimagnetic", "kind_of_order_is_decided_in_this_method": false}, "notes_on_the_results": {"notes": ["The remaining notes are on the crystal's structure and ground state.", "The crystal's relaxation moved far from the starting structure.", "The magnetic order is undecided, since the lowest states are too close to rank with confidence. Its opposed Fe moments are equal, as in an antiferromagnet, and it counts as ferrimagnetic only because no symmetry relates their sites.", "The gap depends on the order: in r²SCAN and on the same k-points, another state, with a net moment of 4.0 μB per formula unit, has a gap that is 0.06 eV narrower.", "Without a U, the gap in r²SCAN of a compound with moments on an open d shell can be several times too narrow."]}, "run_times": {"this_property": ["Our DFT code, r²SCAN single point with density of states, 2 runs (23 atoms, 108 k-points, 605-point k-mesh for the density of states, spin-polarised): 4.2 to 4.3 min each on 16 vCPUs (AMD EPYC).", "Of these, the runs added for the analysis of the shells (methods run: r²SCAN) used 69 vCPU-minutes.", "Of these, the runs added for the analysis of the band edges (methods run: r²SCAN) used 67 vCPU-minutes.", "A calculation may also rest on runs that weren't added for it."]}}